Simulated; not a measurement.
{"formula": "Ti6IrHg", "space_group": "Pm-3", "property": "relaxed structure and formation energy", "method": {"name": "r²SCAN", "program": "our DFT code", "known_error": "On alloys and other crystals with few anions or none in our tests, it missed measured formation enthalpies by 0.05 eV per atom and volumes by 1.5% on average. Its competing phases and elements may have used any of our builds. Put on one zero, their energies agreed within 0.13 meV per atom in nine of ten, but about one magnetic run in fifty ended in another state."}, "notes": ["A learned potential took the relaxation's first steps, and DFT finished it. No distortion of lower symmetry was looked for, except any that an order of spins or orbitals brings, so the crystal may be unstable against one.", "The values with spin–orbit coupling rest on a further run, with no atom moved and the spins started along c. All the others leave it out. In our tests on six compounds, our DFT code and VASP differed by 0.01 eV per atom on average in the coupling's effect on the formation energy.", "The hull is built from a list of measured and predicted phases of these elements, in the same method. Most of those were relaxed by a learned potential and then loosely by DFT, which in a few left the potential's cell as it was.", "In our tests the cohesive energies of 22 transition metals missed by 0.4 eV per atom on average, and a compound carries its elements' errors in proportion.", "The states at the Fermi level are averaged over about 0.1 eV.", "Our list of phases has no other structure of this formula, so none was compared."], "caution": "Some of these results are doubtful; see the notes after them.", "values": {"formation_energy_eV_per_atom": -0.363, "energy_above_hull_meV_per_atom": 16, "cohesive_energy_eV_per_atom": 4.82, "band_gap_eV": 0.0, "states_at_fermi_level_per_eV_per_atom": 0.77, "unenhanced_sommerfeld_coefficient_mJ_per_K2_per_mol_of_atoms": 1.81, "density_g_per_cm3": 8.6, "volume_Å3_per_atom": 16.42, "magnetic_order": "antiferromagnetic", "kind_of_order_is_decided_in_this_method": false, "net_moment_μB_per_formula_unit": 0.0, "formation_energy_with_spin_orbit_eV_per_atom": -0.395, "band_gap_with_spin_orbit_eV": 0.0, "states_at_fermi_level_with_spin_orbit_per_eV_per_atom": 0.78, "dimensions_of_bonding": 3, "is_polar": false, "nearest_neighbours_Å": {"Ti–Ti": 2.42, "Ti–Ir": 2.82, "Ti–Hg": 2.87}, "neighbours": {"Ti": "10 Ti (1 at 2.42, 1 at 2.66 and 8 at 3.11 Å), 2 Ir at 2.82 Å and 2 Hg at 2.87 Å", "Ir": "12 Ti at 2.82 Å [distorted icosahedron]", "Hg": "12 Ti at 2.87 Å [icosahedron]"}, "lowest_mixture_of_other_formulas": [{"formula": "Ti3Hg", "space_group": "Pm-3n", "share_of_atoms": 0.5, "formation_energy_eV_per_atom": -0.144, "structure_is_from": "the Materials Project"}, {"formula": "Ti3Ir", "space_group": "Pm-3n", "share_of_atoms": 0.5, "formation_energy_eV_per_atom": -0.614, "structure_is_from": "the Materials Project"}], "energy_above_that_mixture_meV_per_atom": 16}, "structure": {"cell": {"a": 5.083}, "sites": [["Ti", "6f", 0.2384, 0, 0.5], ["Ir", "1a", 0, 0, 0], ["Hg", "1b", 0.5, 0.5, 0.5]], "relaxed_in": "r²SCAN", "before_relaxation": {"source": "a calculated one from the Open Quantum Materials Database", "space_group": "Pm-3", "cell": {"a": 5.076}, "sites": [["Ti", "6f", 0.2401, 0, 0.5], ["Ir", "1a", 0, 0, 0], ["Hg", "1b", 0.5, 0.5, 0.5]]}}, "notes_on_the_results": {"notes": ["The formation energy is relative to ω-Ti (lower in r²SCAN than its usual form), fcc Ir and solid Hg.", "The magnetic order is undecided, since the lowest states are too close to rank with confidence. DFT often gives a metal weak moments that the real one lacks, so this one's may not be real."]}, "run_times": {"relaxation_and_ground_state": ["The learned potential PET-MAD, first guess at the structure, which DFT may not use (8 atoms): 10 s on 4 vCPUs (AMD EPYC).", "Our DFT code, r²SCAN single point, 8 runs (8 atoms): from 7 s (250 k-points, light settings) to 30 s (250 k-points, spin-polarised, light settings) on 4 vCPUs (Intel Xeon), summing to 2.0 min.", "Our DFT code, r²SCAN single point, 3 runs (spin-polarised): from 10 s (8 atoms, 686 k-points) to 21 s (16 atoms, 5×5×5 k-mesh, light settings) on 16 vCPUs, summing to 42 s.", "Our DFT code, r²SCAN relaxation, 8 runs (spin-polarised): from 5 s (8 atoms, 250 k-points, 5 steps) to 77 s (8 atoms, 432 k-points, 5 steps) on 16 vCPUs, summing to 4.5 min.", "Our DFT code, r²SCAN single point with band energies (16 atoms, 7×7×7 k-mesh, bands at 145 k-points, spin-polarised): 76 s on 16 vCPUs (Intel Xeon).", "Our DFT code, r²SCAN single point with density of states (16 atoms, 4×4×4 k-mesh, 8×8×8 k-mesh for the density of states, spin-polarised): 25 s on 16 vCPUs (Intel Xeon).", "Our DFT code, r²SCAN+SOC single point with density of states (16 atoms, 4×4×4 k-mesh, 8×8×8 k-mesh for the density of states): 95 s on 16 vCPUs (AMD EPYC).", "Together these used 2.4 vCPU-hours."]}}